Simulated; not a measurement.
{"formula": "EuAu2In4", "space_group": "Pnma", "property": "Mössbauer parameters", "of": {"nucleus": "151Eu"}, "method": {"name": "r²SCAN", "program": "dft", "known_error": "In our tests its isomer shifts missed 26 measured ones by 1.3 mm/s on average, of a range of 14."}, "notes": ["The parameters are for atoms at rest. Velocities are for the γ ray of 21.54 keV. The coupling is eQVzz, for the ground level's tabulated quadrupole moment Q of +903 mb (Stone, IAEA, INDC(NDS)-0833, 2021).", "The isomer shift is against EuF₃, from the density at the nucleus by a straight line that is fitted to the measured shifts of 26 sites. It spreads the shifts of Eu(II) about half as widely again as they are measured. For Eu(III) it has held only in oxides and a fluoride. Beside Cl and Br, r²SCAN left that ion partly divalent, and its shift 4 mm/s too low. We haven't compared this nucleus's calculated couplings with measured ones.", "Spin–orbit coupling is left out, which can move the gradients at and beside Eu, Au and In. In our tests it moved some heavy elements' by next to nothing, and Bi's in Bi₂Se₃ by over half.", "The gradients are those of the magnetic state, whose order, uneven filling of the orbitals or slight distortion can give a site a gradient or an asymmetry that the structure's symmetry forbids.", "In a metal, Eu that is really trivalent or of intermediate valence can come out too nearly divalent, with a shift that is several mm/s too low.", "The remaining notes are on the crystal's structure and ground state.", "r²SCAN puts Eu's filled 4f levels too high, which narrows the gap of a compound of divalent Eu or closes it, and its volume can be 5% too small.", "r²SCAN can choose the wrong magnetic order in a metal."], "caution": "The crystal's structure or ground state is in some doubt; see the notes after the results.", "values": {"sites": {"Eu": {"isomer_shift_mm_per_s": -10.8, "quadrupole_coupling_mm_per_s": 9.91, "Vzz_1e21_V_per_m2": 7.89, "asymmetry": 0.52, "Vzz_axis": "at 59° to its shortest bond (to In)"}}}, "structure": {"cell": {"a": 18.598, "b": 4.641, "c": 7.574}, "sites": [["Eu", "4c", 0.1429, 0.25, 0.033], ["Au", "4c", 0.2168, 0.25, 0.5396], ["Au", "4c", 0.4611, 0.25, 0.748], ["In", "4c", 0.0658, 0.25, 0.4827], ["In", "4c", 0.3114, 0.25, 0.2413], ["In", "4c", 0.3141, 0.25, 0.8338], ["In", "4c", 0.4649, 0.25, 0.3628]], "relaxed_in": "r²SCAN", "starting_structure": "a measured one from the Crystallography Open Database"}, "ground_state": {"method": "r²SCAN", "program": "dft", "energy_above_hull_meV_per_atom": 0, "magnetic_order": "antiferromagnetic", "kind_of_order_is_decided_in_this_method": false}, "notes_on_the_results": {"notes": ["No hyperfine field is given, since in our tests at Eu and Gd its contact part was 3 to 8 times the whole measured field.", "The remaining notes are on the crystal's structure and ground state.", "The magnetic order is undecided, since the lowest states are too close to rank with confidence."]}, "run_times": {"this_property": ["r²SCAN single point with electric field gradients (56 atoms, 80 k-points, spin-polarised): 4.3 min on 32 vCPUs (AMD EPYC).", "r²SCAN single point with electric field gradients (56 atoms, 50 k-points, spin-polarised): 15 min on 16 vCPUs (AMD EPYC).", "Together these used 6.4 vCPU-hours."]}}